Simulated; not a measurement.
{"formula": "AuBe", "space_group": "P2_13", "property": "orbital make-up of the electronic states", "method": {"name": "r²SCAN, with Löwdin's projections of the states", "program": "our DFT code", "known_error": "In our tests on 61 crystals, our DFT code and VASP agreed within 0.05 eV on a centre and 1 point on a share nine times in ten, but another choice of orbitals often changes a share by 10 to 60% of itself, and typically moves a centre by 0.1 eV, or by 0.3 for an early metal's d and 0.7 for a metal's p."}, "notes": ["Our DFT code projects the states on free atoms' orbitals, made orthogonal by Löwdin's method, and our own script averages over energy, so counts and shares are approximate.", "A shell's centre is the mean energy of the middle 80% of its filled states, over all its element's atoms, and its marks are the means around their 10% and 90% points. Its count includes its share of the bonds, so a formally empty shell has one too.", "Energies are from the Fermi level, and states are counted down to −12 eV. A shell may have gaps between its marks, so its centre is a mean and needn't be a level. Weight in a distant band can pull a mark far out, and the centre too.", "Densities of states are of both spins, and are converged to about 5%, except beside narrow peaks and in dips. Those at the Fermi level are averaged over about 0.1 eV, so beside a steep edge they take in its tail.", "These states are calculated without spin–orbit coupling, which would split Au 5d."], "caution": "Some of these results are doubtful; see the notes after them.", "structure": {"cell": {"a": 4.687}, "sites": [["Au", "4a", 0.0956, 0.0956, 0.0956], ["Be", "4a", 0.4039, 0.4039, 0.4039]], "relaxed_in": "r²SCAN", "starting_structure": "a measured one from the Crystallography Open Database"}, "values": {"filled_shells": {"Au 5d": {"electrons_per_atom": 9.5, "centre_eV": -5.55, "lower_mark_eV": -7.4, "upper_mark_eV": -3.6}}, "states_at_the_fermi_level_per_eV_per_atom": 0.27, "mean_states_per_eV_per_atom_in_ranges_from_the_fermi_level": {"−1.5 to 0 eV": 0.28, "−0.3 to 0 eV": 0.33, "0 to 0.3 eV": 0.16, "0 to 1.5 eV": 0.17}, "shares_at_the_fermi_level_percent": {"Au 5d": 16, "the rest": 84}, "states_at_the_fermi_level_per_eV_per_atom_of_its_element": {"Au 5d": 0.085}}, "ground_state": {"method": "r²SCAN", "program": "our DFT code", "energy_above_hull_meV_per_atom": 0, "magnetic_order": "none"}, "notes_on_the_results": {"notes": ["Within 1.5 eV of the Fermi level the density of states, per eV and atom and averaged over about 0.1 eV, is highest (0.34) at +1.30 eV. Within 1.5 eV of the Fermi level it is lowest (0.071) at +0.40 eV.", "The rest of the states lies in shells that aren't named, such as most elements' outer s, or in no orbital, as between the atoms. At the Fermi level it is so large that the named shells are a poor description. Most metals' empty p shells aren't projected on, so their neighbours' counts and shares take in part of that weight.", "The remaining notes are on the crystal's structure and ground state.", "Learned potentials relaxed some other structures of this formula and put them higher, and DFT didn't calculate them, so one may still be lower."]}, "run_times": {"this_property": ["Our DFT code, r²SCAN single point with density of states (8 atoms, 8×8×8 k-mesh, 14×14×14 k-mesh for the density of states): 26 s on 4 vCPUs (AMD EPYC)."]}}